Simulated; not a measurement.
{"formula": "Ni5ZrO4(BO3)2", "space_group": "Pmc2_1", "property": "band gap and magnetic moments under pressure", "method": {"name": "r²SCAN+U (U = 2.4 eV on Ni), from cells of slightly less and more volume with the shape and atoms relaxed, at 0 K", "program": "dft", "known_error": "In our tests of r²SCAN on nine mostly stiff crystals without moments, the gap's dE/d ln V was on average 1.0 eV from the measured one and its dE/dP 7 meV per GPa, though a soft crystal's error per GPa can be many times that, and those tests say nothing of a magnet's slopes."}, "notes": ["The remaining notes are on the crystal's structure and ground state.", "In our tests on oxides of divalent Mn or Ni, the gap in r²SCAN with a U was mostly too narrow, by up to 1.8 eV.", "r²SCAN+U can choose the wrong magnetic order, or give one to a crystal that really has none."], "caution": "The crystal's structure or ground state is in some doubt; see the notes after the results.", "structure": {"cell": {"a": 3.116, "b": 9.248, "c": 12.38}, "sites": [["Ni", "2a", 0, 0.2311, 0], ["Ni", "2a", 0, 0.2346, 0.2767], ["Ni", "2a", 0, 0.2376, 0.5681], ["Ni", "2b", 0.5, 0.0112, 0.1665], ["Ni", "2b", 0.5, 0.237, 0.7774], ["Zr", "2b", 0.5, 0.4878, 0.3987], ["B", "2b", 0.5, 0.0288, 0.4217], ["B", "2b", 0.5, 0.4759, 0.1417], ["O", "2a", 0, 0.1382, 0.7072], ["O", "2a", 0, 0.1419, 0.1376], ["O", "2a", 0, 0.3502, 0.4269], ["O", "2a", 0, 0.3677, 0.8585], ["O", "2b", 0.5, 0.1018, 0.5187], ["O", "2b", 0.5, 0.1039, 0.3252], ["O", "2b", 0.5, 0.1221, 0.9218], ["O", "2b", 0.5, 0.3764, 0.6373], ["O", "2b", 0.5, 0.3966, 0.0463], ["O", "2b", 0.5, 0.4014, 0.2387]], "relaxed_in": "r²SCAN+U (U = 2.4 eV on Ni)", "starting_structure": "a calculated one from the Materials Project"}, "values": {"gap_slope_with_pressure_meV_per_GPa": -33.4, "gap_slope_with_log_volume_eV": 5.62, "least_direct_gap_slope_with_log_volume_eV": 5.62, "log_moment_slope_with_log_volume": 0.07, "hydrostatic_bulk_modulus_GPa": 168}, "ground_state": {"method": "r²SCAN+U", "program": "dft", "energy_above_hull_meV_per_atom": 51, "band_gap_eV": 1.96, "magnetic_order": "ferrimagnetic", "kind_of_order_is_decided_in_this_method": false}, "notes_on_the_results": {"notes": ["With 2% less and more volume (steps of 0.02 in ln V), and the shape and atoms relaxed, in the same magnetic order, the pressure changes by +3.52 and −3.21 GPa, which is a bulk modulus of 168 GPa. Each 1% of volume changes a by 0.38%, b by 0.37% and c by 0.26%.", "The r²SCAN+U gap changes by −111 meV when squeezed and by +113 meV when stretched, so dE/d ln V is 5.62 eV and dE/dP is −33.4 meV per GPa.", "The gap stays direct, so the least direct gap has nearly the same slope.", "The integral of the spin density's size, which is 0.54 μB per atom, changes by −0.13% when squeezed and by +0.13% when stretched, so d ln m/d ln V is 0.07. The net moment doesn't change.", "The remaining notes are on the crystal's structure and ground state.", "The magnetic order is undecided, since the lowest states are too close to rank with confidence."]}, "run_times": {"this_property": ["r²SCAN+U relaxation in a fixed cell, 6 runs (36 atoms, 108 k-points, spin-polarised): from 87 s (1 step) to 5.1 min (5 steps) on 16 vCPUs (Intel Xeon), summing to 20 min.", "r²SCAN+U single point with band energies, 3 runs (36 atoms, 108 k-points, spin-polarised): from 70 s (bands at 34 k-points) to 99 s (bands at 33 k-points) on 16 vCPUs (Intel Xeon), summing to 4.4 min.", "Together these used 6.6 vCPU-hours."]}}